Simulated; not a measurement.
{"formula": "LuMoO4Br", "space_group": "P-1", "property": "spin–orbit splittings at the band edges", "method": {"name": "r²SCAN with spin–orbit coupling", "program": "dft", "known_error": "In our tests on 11 semiconductors with no atom heavier than tellurium, r²SCAN's split-off energies were typically 5% under the measured ones (in Carrier and Wei, arXiv:cond-mat/0403409), while its gaps are usually too narrow, and its spin splittings have had only one test against measurement (Sakano et al., arXiv:1205.3005)."}, "notes": ["The bands, and so the gap, were made self-consistent with spin–orbit coupling, with no atom moved.", "The crystal has an inversion, which with time reversal keeps every level twofold, so no band's spins are split.", "r²SCAN puts lutetium's filled 4f level too high, so it may form the valence top here or mix into it, where a real crystal's doesn't.", "Coordinates of k are in the reciprocal axes of the conventional cell.", "The remaining notes are on the crystal's structure and ground state.", "The gap in r²SCAN is typically 20 to 30% too narrow, by our tests."], "values": {"r²SCAN_gap_without_the_coupling_eV": 2.28, "r²SCAN_gap_with_the_coupling_eV": 2.25, "valence_top_at": "near k = (0, 0.46, −0.42)", "conduction_bottom_at": "zone-boundary point k = (0.5, 0, −0.5)", "valence_spin_splitting_meV": 0, "valence_spin_splitting_coefficient_α_eV_Å": 0, "conduction_spin_splitting_meV": 0, "conduction_spin_splitting_coefficient_α_eV_Å": 0}, "structure": {"cell": {"a": 6.898, "b": 7.149, "c": 10.682, "alpha": 102.41, "beta": 108.07, "gamma": 95.56}, "sites": [["Lu", "2i", 0.1231, 0.3335, 0.2339], ["Lu", "2i", 0.1693, 0.0949, 0.7308], ["Mo", "2i", 0.2249, 0.8171, 0.1342], ["Mo", "2i", 0.2713, 0.582, 0.6269], ["O", "2i", 0.0893, 0.0093, 0.1859], ["O", "2i", 0.1546, 0.625, 0.1992], ["O", "2i", 0.1569, 0.7754, 0.7043], ["O", "2i", 0.1517, 0.7365, 0.9571], ["O", "2i", 0.1669, 0.5006, 0.4477], ["O", "2i", 0.2295, 0.3877, 0.6969], ["O", "2i", 0.4622, 0.3468, 0.331], ["O", "2i", 0.4932, 0.8952, 0.204], ["Br", "2i", 0.2345, 0.9881, 0.4776], ["Br", "2i", 0.3132, 0.2782, 0.0148]], "relaxed_in": "r²SCAN", "starting_structure": "a calculated one from the Materials Project"}, "ground_state": {"method": "r²SCAN", "program": "dft", "energy_above_hull_meV_per_atom": 0, "magnetic_order": "none"}, "notes_on_the_results": {"notes": ["Without the coupling, neither edge is a threefold level that lies clear of the other bands, so no split-off energy is given."]}, "run_times": {"this_property": ["r²SCAN+SOC single point with band energies (28 atoms, 24 k-points, with a search for the band edges over many further k-points): 43 s on 16 vCPUs (AMD EPYC)."]}}